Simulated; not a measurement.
{"formula": "GaAlN2", "space_group": "Pmc2_1", "property": "point defect", "of": {"defect": "interstitial N"}, "method": {"name": "HSE06 supercell at one k-point, with the atoms held where r²SCAN left them after a search in PBEsol, and corrected for its size", "program": "VASP 6.6.1, with our DFT code for the band gap and the permittivities, and pydefect 0.10.1 for the correction", "known_error": "This sort of defect wasn't checked systematically, but donors' levels deeper than 0.1 eV were 0.3 eV from measured ones on average, and anion vacancies' 0.5 eV."}, "notes": ["Charges from +3 to −3 were calculated, in a supercell of 64 atoms whose images lie 9.8 Å apart. There, at one mean-value k-point, away from Γ, VASP relaxed 24 defect structures with PBEsol, and then, with r²SCAN, the best at each charge that the defect held. A relaxation stops, often at its first step in the second functional, once it is predicted to gain under 4 meV more in the first or 8 meV in the second, and that gain is counted. One that runs out of steps may have up to 50 meV left. The size correction (after Kumagai and Oba) uses a static permittivity of 8.6 to 9.7 by axis.", "Each charge's spin was chosen in PBEsol, at a k-point that splits degenerate levels, so a higher one may be the true one. Only its likeliest places were calculated, so a lower one may have been missed. Only the nearest neighbours are listed, so longer bonds may be left out.", "The remaining notes are on the crystal's structure and ground state.", "The gap in r²SCAN is typically 20 to 30% too narrow, by our tests."], "caution": "Some of these results are doubtful; see the notes after them.", "structure": {"cell": {"a": 3.145, "b": 5.438, "c": 5.093}, "sites": [["Ga", "2a", 0, 0.1683, 0], ["Al", "2b", 0.5, 0.3342, 0.4995], ["N", "2a", 0, 0.1734, 0.385], ["N", "2b", 0.5, 0.3404, 0.8712]], "relaxed_in": "r²SCAN", "starting_structure": "an ordered model of a disordered alloy, made by putting other elements into a structure from the Materials Project or the Crystallography Open Database and relaxing it with the learned potential PET-OMat"}, "values": {"host_band_gap_eV": 4.38, "stable_charges": [3, 2, 1, 0, -1], "further_charges_may_be_stable": true, "transition_levels": [{"charges": "+3/+2", "above_valence_band_eV": 0.13, "below_conduction_band_eV": 4.24}, {"charges": "+2/+1", "above_valence_band_eV": 0.39, "below_conduction_band_eV": 3.98}, {"charges": "+1/0", "above_valence_band_eV": 2.26, "below_conduction_band_eV": 2.12}, {"charges": "0/-1", "above_valence_band_eV": 2.84, "below_conduction_band_eV": 1.53}]}, "ground_state": {"method": "r²SCAN", "program": "our DFT code", "energy_above_hull_meV_per_atom": 3, "magnetic_order": "none"}, "notes_on_the_results": {"notes": ["VASP then ran HSE06 on five of the defect's structures and on the perfect cell, with the atoms held. Those are the states that were stable in r²SCAN or might become so, and the hybrid hasn't tested any other charge. The valence-band top is the perfect cell's highest level, moved by r²SCAN's step from its k-point to the true top, and the gap of 4.4 eV is HSE06's by our DFT code.", "As the Fermi level rises through the gap, the defect's charge goes from +3 to +2, then +1, then 0, then −1. (+3/+2) lies 0.13 eV above the valence-band top and 4.24 eV below the conduction-band bottom. (+2/+1) lies 0.39 eV above the valence-band top and 3.98 eV below the conduction-band bottom. (+1/0) lies 2.26 eV above the valence-band top and 2.12 eV below the conduction-band bottom. (0/−1) lies 2.84 eV above the valence-band top and 1.53 eV below the conduction-band bottom.", "Counting from the valence-band top, the study from r²SCAN's energies, in the same gap, has (+3/+2) at 0.19 eV; (+2/+1) at 0.43 eV; (+1/0) at 2.31 eV; (0/−1) at 2.87 eV.", "At a charge of −1, it has 1 N at 1.53 Å and 1 Ga at 1.82 Å, and one N atom has moved 0.8 Å away from it. At a charge of 0, with one unpaired electron and 81% of the atoms' spin on two N, it has 1 N at 1.39 Å. At a charge of +1, with two unpaired electrons and 78% of the atoms' spin on two N, it has 1 N at 1.28 Å. At a charge of +2, with one unpaired electron and 83% of the atoms' spin on two N, it has 1 N at 1.19 Å. At a charge of +3, it has 1 N at 1.13 Å, and one Al atom has moved 0.8 Å away from it.", "At a charge of +3, HSE06 leaves a force of 1.4 eV/Å, net of any in the perfect cell, on an atom, so that state might gain up to some tenths of an eV by relaxing.", "That near the valence-band top, and at so high a charge, (+3/+2) may not lie in the gap at all, given the error of the correction for the cell's size. The search stops at a charge of +3, though the defect has more electrons to lose. So a level may be missing where the Fermi level is low.", "HSE06 often makes so wide a gap too narrow, by a few tenths of an eV or, in the widest, by over 2 eV, so levels may lie further from one edge or both than is given, and one just inside the true gap may be missed."]}, "run_times": {"this_property": ["Our DFT code, r²SCAN single point (8 atoms, 108 k-points): 5 s on 4 vCPUs (AMD EPYC).", "Our DFT code, HSE06 single point (8 atoms, 72 k-points): 9 s on 16 vCPUs (AMD EPYC).", "Our DFT code, r²SCAN single point with band energies (8 atoms, 250 k-points, bands at 4 k-points): 7 s on 4 vCPUs (AMD EPYC).", "Our DFT code, r²SCAN DFPT Γ-point phonons, permittivity and Born charges with their ground state (8 atoms, 108 k-points, further k-points of its own for the field's response): 10 s on 16 vCPUs (AMD EPYC).", "pydefect, finite-size charge corrections, 32 runs: 2 to 4 s each on 4 vCPUs (AMD EPYC), summing to 72 s.", "Its runs, timed or not, include those on the perfect crystal, and the semilocal search for the defect's structures."]}}